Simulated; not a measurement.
{"formula": "Ba6PdP", "space_group": "C2/m", "property": "Bader charges", "method": {"name": "r²SCAN+rVV10, with Bader's analysis of the density", "program": "our DFT code", "known_error": "In our tests on over 100 crystals, our DFT code's and VASP's mean charges of an element differed by 0.01 e in the median, and by about 0.3 e at most, in perchlorates, where our DFT code's match a calculation with all the electrons."}, "notes": ["Sites are numbered by element in the order of the structure's list, and are given only where an element's atoms differ by 0.05 e or more.", "A Bader charge is not an oxidation state: in a salt it's usually smaller, and in an alloy it also counts how the atoms share the space.", "Our own script averages the atoms' charges, and gives any maximum of the density on a bond between two like atoms of a non-metal or metalloid to those atoms.", "Electrons between the atoms, as in an electride, count as an atom's unless the density has a maximum there."], "caution": "The crystal's structure or ground state is in some doubt; see the notes after the results.", "structure": {"cell": {"a": 7.96, "b": 13.909, "c": 7.943, "beta": 108.48}, "sites": [["Ba", "4i", 0.2532, 0, 0.7455], ["Ba", "8j", 0.25, 0.3466, 0.7494], ["Pd", "2a", 0, 0, 0], ["P", "2d", 0, 0.5, 0.5]], "relaxed_in": "r²SCAN+rVV10", "starting_structure": "a calculated one from the Alexandria database"}, "values": {"mean_charges_e": {"Ba": 0.62, "Pd": -1.78, "P": -1.95}, "charges_of_unlike_sites_e": {"Ba1": 0.3, "Ba2": 0.78}, "mean_basin_volumes_Å3": {"Ba": 54.3, "Pd": 47.8, "P": 43.7}}, "ground_state": {"method": "r²SCAN+rVV10", "program": "our DFT code", "energy_above_hull_meV_per_atom": 75, "magnetic_order": "none", "kind_of_order_is_decided_in_this_method": false}, "notes_on_the_results": {"notes": ["The remaining notes are on the crystal's structure and ground state.", "A rougher run with a net moment of 1 μB held in the primitive cell lay 7.3 meV per atom lower, so a state with moments probably lies lower."]}, "run_times": {"this_property": ["Our DFT code, r²SCAN+rVV10 single point with Bader charges (8 atoms, 252 k-points): 22 s on 16 vCPUs (AMD EPYC)."]}}